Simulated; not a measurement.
{"material": "Ti(0001) on NaTaO₃(010) (orthorhombic perovskite structure)", "family": "metal films on ceramics with which they would react", "design": {"metal": "Ti(0001)", "substrate": "NaTaO3(010)"}, "interface": "Ti(0001) on NaTaO₃(010) (orthorhombic perovskite structure)", "metal_structure": "hcp", "model": "A clean film on a clean face, at 0 K. It is strained to a common cell with at least six of its atoms to a layer, and never to a smaller one or a multiple of that, even where the two lattices match, so it usually meets the face at many different sites. The work of adhesion is the work to part them, or twice the metal's surface energy if that is less. The contact angle follows from it by the Young–Dupré equation.", "method": "r²SCAN+rVV10 with PAW, in the DFT code. The learned potential PET-MAD searched for the face's reconstruction and the film's placing, and DFT relaxed the lowest that it found, with the ceramic's lower half held and the film's outer layers rigid. There is no dipole correction. The film was laid on two reconstructions. The first is from a search of the face's smallest cell, and the second is the lowest that fits this cell from further searches, of larger cells too. The work is counted from the more stable interface, which is the second, to the lower of the two bare slabs and of the two free films. The structures, the distances and the work before the sides relax are that interface's. The ceramic's surface energy is that of the lowest reconstruction that PET-MAD found in short searches of the face's smallest cell and of larger ones, by r²SCAN+rVV10, with its own PAW datasets and a smooth cutoff centred on 540 eV. It was relaxed on the slab's top, and the underside's share was taken off, so that the value is for a slab with it on both faces. A longer search might lower it. The metal's surface energy is for the film's own strain, by r²SCAN+rVV10, with its own PAW datasets and a smooth cutoff centred on 360 eV. The crystal was strained in the plane as the film is, and its planes' spacing was relaxed. A slab of eight such planes, with one cell in the plane and so no room to reconstruct, was relaxed along its normal, and counted from that crystal. Left free, its planes had moved sideways by under 0.5 Å. With no strain that method gives 2.40 J/m², against 2.40 at 450 eV in the DFT code. Each material's crystal and the ceramic's surface energy were calculated once beforehand, and aren't among this design's timed runs. The crystals are from the DFT code.", "check_against_measurements": {"summary": "This method failed its check. On 45 pairs that would react, changes in the work of adhesion were 1.3 J/m² from those of liquid drops, mostly read at second hand, where 0.45 was allowed and predicting none gives 0.94. Under half of the large changes had the right sign. The drops' works were divided by 0.78, for temperature. A real drop lies on the products of its reaction, while this film lies on the unreacted crystal. The angle was not scored, and the height and any barrier are unchecked.", "properties": {}}, "warnings": ["This face is polar, so half of its outermost plane was moved to the slab's other side. A real one may be compensated otherwise.", "There is no Hubbard U, and no spin unless the metal is a magnet, so electrons that pass to the oxide's cations are poorly described."], "caution": "Some of these results are doubtful; see the notes after them.", "work_of_adhesion_J_per_m2": 1.77, "work_to_part_J_per_m2": 1.77, "work_to_part_before_sides_relax_J_per_m2": 5.55, "work_to_part_by_PET_MAD_J_per_m2": 1.73, "given_back_as_sides_relax_J_per_m2": {"film": 0.15, "ceramic": 3.63}, "contact_angle_degrees": 103, "metal_surface_energy_J_per_m2": 2.28, "ceramic_surface_energy_mean_of_both_faces_J_per_m2": 1.21, "first_layer_above_highest_ceramic_atom_angstrom": 1.05, "first_layer_to_nearest_ceramic_atom": {"Ti–Ta": {"least_angstrom": 2.68, "mean_angstrom": 3.29, "film_atoms": 15, "film_atoms_near_the_least": 4, "near_means_within_angstrom": 0.35}, "Ti–O": {"least_angstrom": 1.95, "mean_angstrom": 2.06, "film_atoms": 15, "film_atoms_near_the_least": 15, "near_means_within_angstrom": 0.35}, "Ti–Na": {"least_angstrom": 2.93, "mean_angstrom": 3.25, "film_atoms": 15, "film_atoms_near_the_least": 8, "near_means_within_angstrom": 0.35}}, "in_the_top_angstrom_of_a_cell_of_the_bare_face": "8 O and 8 Na, over the 4 cells that the film spans, for the reconstruction under the film", "area_angstrom2": 119.6, "film_principal_strains": [0.0577, 0.0157], "angle_as_laid_between_film_shortest_in_plane_bond_and_face_shortest_repeat_degrees": 14.2, "k_mesh": [3, 3, 1], "electron_barrier_with_HSE06_edges_eV": null, "ceramic_HSE06_gap_on_its_mesh_eV": 4.3, "barrier_range_over_the_middle_atoms_eV": null, "barrier_definition": "The bulk's HSE06 conduction edge, lined up on the electrostatic potential at the slab's middle atoms, less the slab's r²SCAN+rVV10 Fermi level. The range is the span of those atoms' line-ups. That span is between single sites of a thin, relaxed slab, and isn't the mean's error. In 173 test designs the innermost atoms alone moved the mean by at most about 0.25 eV.", "crystals": ["NaTaO₃ is indexed in Pnma, with a = 5.504 Å, b = 7.742 Å, c = 5.435 Å, as DFT relaxed it. It started from the Crystallography Open Database's entry 2310716, which PET-MAD relaxed first."], "structure_relaxed_by_PET_MAD": {"cell_angstrom": [[10.87, 0.0, 0.0], [0.0, 11.008, 0.0], [0.0, 0.0, 34.945]], "elements": ["Ta", "Ta", "Ta", "Ta", "O", "O", "O", "O", "O", "O", "O", "O", "Na", "Na", "Na", "Na", "Na", "Na", "Na", "Na", "O", "O", "O", "O", "O", "O", "O", "O", "O", "O", "O", "O", "O", "O", "O", "O", "Ta", "Ta", "Ta", "Ta", "Ta", "Ta", "Ta", "Ta", "O", "O", "O", "O", "O", "O", "O", "O", "Na", "Na", "Na", "Na", "Na", "Na", "Na", "Na", "O", "O", "O", "O", "O", "O", "O", "O", "O", "O", "O", "O", "O", "O", "O", "O", "Ta", "Ta", "Ta", "Ta", "Ta", "Ta", "Ta", "Ta", "O", "O", "O", "O", "O", "O", "O", "O", "Na", "Na", "Na", "Na", "Na", "Na", "Na", "Na", "O", "O", "O", "O", "O", "O", "O", "O", "O", "O", "O", "O", "O", "O", "O", "O", "Ta", "Ta", "Ta", "Ta", "Ta", "Ta", "Ta", "Ta", "O", "O", "O", "O", "O", "O", "O", "O", "Na", "Na", "Na", "Na", "Na", "Na", "Na", "Na", "O", "O", "O", "O", "O", "O", "O", "O", "O", "O", "O", "O", "O", "O", "O", "O", "Ta", "Ta", "Ta", "Ta", "Ti", "Ti", "Ti", "Ti", "Ti", "Ti", "Ti", "Ti", "Ti", "Ti", "Ti", "Ti", "Ti", "Ti", "Ti", "Ti", "Ti", "Ti", "Ti", "Ti", "Ti", "Ti", "Ti", "Ti", "Ti", "Ti", "Ti", "Ti", "Ti", "Ti", "Ti", "Ti", "Ti", "Ti", "Ti", "Ti", "Ti", "Ti", "Ti", "Ti", "Ti", "Ti", "Ti", "Ti", "Ti", "Ti", "Ti", "Ti", "Ti", "Ti", "Ti", "Ti", "Ti", "Ti", "Ti", "Ti", "Ti", "Ti", "Ti", "Ti"], "positions_angstrom": [[1.242, 9.533, 6.962], [1.242, 4.029, 6.962], [6.677, 9.533, 6.962], [6.677, 4.029, 6.962], [2.192, 10.656, 5.887], [2.192, 5.152, 5.887], [7.626, 10.656, 5.887], [7.626, 5.152, 5.887], [0.294, 2.871, 5.948], [0.294, 8.375, 5.948], [5.729, 2.871, 5.948], [5.729, 8.375, 5.948], [3.816, 6.709, 6.636], [3.816, 1.205, 6.636], [9.251, 6.709, 6.636], [9.251, 1.205, 6.636], [9.386, 3.98, 5.5], [9.386, 9.484, 5.5], [3.951, 3.98, 5.5], [3.951, 9.484, 5.5], [5.234, 10.779, 7.498], [5.234, 5.275, 7.498], [10.668, 10.779, 7.498], [10.668, 5.275, 7.498], [2.85, 2.97, 7.484], [2.85, 8.474, 7.484], [8.285, 2.97, 7.484], [8.285, 8.474, 7.484], [1.143, 3.884, 9.1], [1.143, 9.388, 9.1], [6.578, 3.884, 9.1], [6.578, 9.388, 9.1], [1.625, 1.133, 9.268], [1.625, 6.637, 9.268], [7.06, 1.133, 9.268], [7.06, 6.637, 9.268], [0.058, 0.085, 9.435], [0.058, 5.589, 9.435], [5.493, 0.085, 9.435], [5.493, 5.589, 9.435], [2.795, 2.81, 9.454], [2.795, 8.314, 9.454], [8.23, 2.81, 9.454], [8.23, 8.314, 9.454], [4.304, 1.579, 9.598], [4.304, 7.083, 9.598], [9.738, 1.579, 9.598], [9.738, 7.083, 9.598], [3.91, 4.309, 9.819], [3.91, 9.813, 9.819], [9.345, 4.309, 9.819], [9.345, 9.813, 9.819], [2.743, 0.162, 11.366], [2.743, 5.666, 11.366], [8.178, 0.162, 11.366], [8.178, 5.666, 11.366], [5.417, 2.945, 11.358], [5.417, 8.448, 11.358], [10.852, 2.945, 11.358], [10.852, 8.448, 11.358], [0.402, 5.394, 11.372], [0.402, 10.897, 11.372], [5.837, 5.394, 11.372], [5.837, 10.897, 11.372], [2.32, 2.685, 11.369], [2.32, 8.188, 11.369], [7.754, 2.685, 11.369], [7.754, 8.188, 11.369], [3.858, 4.342, 13.015], [3.858, 9.846, 13.015], [9.293, 4.342, 13.015], [9.293, 9.846, 13.015], [4.294, 1.59, 13.015], [4.294, 7.094, 13.015], [9.729, 1.59, 13.015], [9.729, 7.094, 13.015], [2.717, 2.752, 13.304], [2.717, 8.256, 13.304], [8.152, 2.752, 13.304], [8.152, 8.256, 13.304], [0.0, 0.0, 13.304], [0.0, 5.504, 13.304], [5.435, 0.0, 13.304], [5.435, 5.504, 13.304], [1.554, 1.197, 13.66], [1.535, 6.68, 13.652], [7.008, 1.175, 13.659], [6.993, 6.697, 13.65], [1.179, 3.943, 13.67], [1.144, 9.44, 13.589], [6.584, 3.921, 13.57], [6.584, 9.445, 13.668], [2.722, 5.409, 15.238], [2.71, 10.809, 15.211], [8.036, 5.361, 15.29], [8.108, 10.845, 15.293], [10.861, 2.657, 15.233], [10.964, 8.16, 15.288], [5.56, 2.675, 15.282], [5.438, 8.136, 15.233], [5.049, 0.162, 15.336], [5.169, 5.461, 15.297], [10.47, -0.005, 15.265], [10.423, 5.45, 15.323], [3.197, 2.793, 15.308], [3.025, 8.369, 15.243], [8.449, 2.974, 15.324], [8.512, 8.344, 15.322], [1.157, 3.873, 17.051], [1.204, 9.443, 17.055], [6.577, 3.994, 17.263], [6.596, 9.476, 17.101], [1.662, 1.148, 16.914], [1.533, 6.648, 16.985], [7.014, 1.205, 17.093], [7.021, 6.694, 17.26], [0.098, 0.046, 17.112], [0.008, 5.496, 17.172], [5.408, 10.969, 17.198], [5.326, 5.517, 17.207], [2.746, 2.773, 17.162], [2.782, 8.226, 17.243], [8.204, 2.695, 17.225], [8.206, 8.195, 17.207], [4.403, 1.704, 17.758], [4.405, 7.203, 17.114], [9.83, 1.672, 17.278], [9.777, 7.095, 17.468], [3.761, 4.423, 17.45], [3.831, 9.901, 17.502], [9.258, 4.398, 17.781], [9.349, 9.879, 17.533], [2.096, 9.898, 19.86], [2.202, 4.6, 19.719], [5.897, 9.076, 19.722], [6.301, 3.863, 19.566], [7.42, 0.926, 20.008], [7.226, 6.59, 19.671], [0.827, 1.724, 20.102], [0.488, 7.377, 19.672], [0.118, 5.21, 19.273], [0.119, 10.956, 19.148], [5.115, 5.813, 19.316], [5.447, 0.153, 19.298], [2.657, 2.506, 19.226], [2.753, 7.838, 19.138], [8.211, 2.783, 19.251], [8.125, 8.517, 19.234], [3.939, 8.699, 21.452], [5.1, 2.799, 21.137], [8.136, 5.033, 20.954], [8.971, 10.302, 21.42], [2.998, 0.686, 21.263], [2.02, 6.608, 21.477], [9.942, 2.694, 21.264], [9.808, 7.209, 21.538], [3.985, 6.778, 20.54], [4.214, 1.502, 19.889], [9.506, 4.134, 19.896], [9.47, 9.862, 19.592], [7.387, 9.877, 22.682], [9.519, 11.983, 22.494], [8.602, 14.765, 22.566], [8.193, 17.618, 22.467], [12.432, 11.226, 22.78], [11.359, 14.343, 22.683], [11.144, 17.193, 22.483], [10.205, 8.921, 22.46], [15.2, 10.434, 22.435], [14.372, 13.436, 22.504], [13.825, 16.338, 22.777], [13.232, 8.233, 22.649], [17.17, 12.768, 22.692], [16.395, 15.646, 22.386], [16.185, 18.705, 22.674], [8.498, 8.384, 24.728], [10.589, 10.614, 24.786], [9.941, 13.537, 24.852], [9.373, 16.472, 24.707], [13.678, 9.917, 24.812], [12.832, 13.007, 24.813], [12.157, 15.872, 24.871], [11.46, 18.754, 24.784], [16.521, 9.351, 24.809], [15.598, 12.098, 24.746], [15.129, 14.986, 24.813], [14.406, 18.024, 24.865], [7.847, 11.516, 24.772], [7.008, 14.44, 24.792], [17.29, 17.167, 24.712], [7.301, 9.791, 27.132], [9.475, 11.992, 27.132], [8.75, 14.928, 27.132], [8.025, 17.863, 27.132], [12.373, 11.258, 27.132], [11.648, 14.194, 27.132], [10.924, 17.129, 27.132], [10.199, 9.057, 27.132], [15.272, 10.525, 27.132], [14.547, 13.46, 27.132], [13.822, 16.395, 27.132], [13.098, 8.323, 27.132], [17.446, 12.726, 27.132], [16.721, 15.662, 27.132], [15.996, 18.597, 27.132], [8.508, 8.568, 29.445], [10.682, 10.769, 29.445], [9.958, 13.705, 29.445], [9.233, 16.64, 29.445], [13.581, 10.035, 29.445], [12.856, 12.971, 29.445], [12.132, 15.906, 29.445], [11.407, 18.842, 29.445], [16.479, 9.302, 29.445], [15.755, 12.237, 29.445], [15.03, 15.172, 29.445], [14.306, 18.108, 29.445], [7.784, 11.503, 29.445], [7.059, 14.438, 29.445], [17.204, 17.374, 29.445]]}, "structure_relaxed_by_DFT": {"cell_angstrom": [[10.87, 0.0, 0.0], [0.0, 11.008, 0.0], [0.0, 0.0, 34.945]], "elements": ["Ta", "Ta", "Ta", "Ta", "O", "O", "O", "O", "O", "O", "O", "O", "Na", "Na", "Na", "Na", "Na", "Na", "Na", "Na", "O", "O", "O", "O", "O", "O", "O", "O", "O", "O", "O", "O", "O", "O", "O", "O", "Ta", "Ta", "Ta", "Ta", "Ta", "Ta", "Ta", "Ta", "O", "O", "O", "O", "O", "O", "O", "O", "Na", "Na", "Na", "Na", "Na", "Na", "Na", "Na", "O", "O", "O", "O", "O", "O", "O", "O", "O", "O", "O", "O", "O", "O", "O", "O", "Ta", "Ta", "Ta", "Ta", "Ta", "Ta", "Ta", "Ta", "O", "O", "O", "O", "O", "O", "O", "O", "Na", "Na", "Na", "Na", "Na", "Na", "Na", "Na", "O", "O", "O", "O", "O", "O", "O", "O", "O", "O", "O", "O", "O", "O", "O", "O", "Ta", "Ta", "Ta", "Ta", "Ta", "Ta", "Ta", "Ta", "O", "O", "O", "O", "O", "O", "O", "O", "Na", "Na", "Na", "Na", "Na", "Na", "Na", "Na", "O", "O", "O", "O", "O", "O", "O", "O", "O", "O", "O", "O", "O", "O", "O", "O", "Ta", "Ta", "Ta", "Ta", "Ti", "Ti", "Ti", "Ti", "Ti", "Ti", "Ti", "Ti", "Ti", "Ti", "Ti", "Ti", "Ti", "Ti", "Ti", "Ti", "Ti", "Ti", "Ti", "Ti", "Ti", "Ti", "Ti", "Ti", "Ti", "Ti", "Ti", "Ti", "Ti", "Ti", "Ti", "Ti", "Ti", "Ti", "Ti", "Ti", "Ti", "Ti", "Ti", "Ti", "Ti", "Ti", "Ti", "Ti", "Ti", "Ti", "Ti", "Ti", "Ti", "Ti", "Ti", "Ti", "Ti", "Ti", "Ti", "Ti", "Ti", "Ti", "Ti", "Ti"], "positions_angstrom": [[1.242, 9.533, 6.962], [1.242, 4.029, 6.962], [6.677, 9.533, 6.962], [6.677, 4.029, 6.962], [2.192, 10.656, 5.887], [2.192, 5.152, 5.887], [7.626, 10.656, 5.887], [7.626, 5.152, 5.887], [0.294, 2.871, 5.948], [0.294, 8.375, 5.948], [5.729, 2.871, 5.948], [5.729, 8.375, 5.948], [3.816, 6.709, 6.636], [3.816, 1.205, 6.636], [9.251, 6.709, 6.636], [9.251, 1.205, 6.636], [9.386, 3.98, 5.5], [9.386, 9.484, 5.5], [3.951, 3.98, 5.5], [3.951, 9.484, 5.5], [5.234, 10.779, 7.498], [5.234, 5.275, 7.498], [10.668, 10.779, 7.498], [10.668, 5.275, 7.498], [2.85, 2.97, 7.484], [2.85, 8.474, 7.484], [8.285, 2.97, 7.484], [8.285, 8.474, 7.484], [1.143, 3.884, 9.1], [1.143, 9.388, 9.1], [6.578, 3.884, 9.1], [6.578, 9.388, 9.1], [1.625, 1.133, 9.268], [1.625, 6.637, 9.268], [7.06, 1.133, 9.268], [7.06, 6.637, 9.268], [0.058, 0.085, 9.435], [0.058, 5.589, 9.435], [5.493, 0.085, 9.435], [5.493, 5.589, 9.435], [2.795, 2.81, 9.454], [2.795, 8.314, 9.454], [8.23, 2.81, 9.454], [8.23, 8.314, 9.454], [4.304, 1.579, 9.598], [4.304, 7.083, 9.598], [9.738, 1.579, 9.598], [9.738, 7.083, 9.598], [3.91, 4.309, 9.819], [3.91, 9.813, 9.819], [9.345, 4.309, 9.819], [9.345, 9.813, 9.819], [2.743, 0.162, 11.366], [2.743, 5.666, 11.366], [8.178, 0.162, 11.366], [8.178, 5.666, 11.366], [5.417, 2.945, 11.358], [5.417, 8.448, 11.358], [10.852, 2.945, 11.358], [10.852, 8.448, 11.358], [0.402, 5.394, 11.372], [0.402, 10.897, 11.372], [5.837, 5.394, 11.372], [5.837, 10.897, 11.372], [2.32, 2.685, 11.369], [2.32, 8.188, 11.369], [7.754, 2.685, 11.369], [7.754, 8.188, 11.369], [3.858, 4.342, 13.015], [3.858, 9.846, 13.015], [9.293, 4.342, 13.015], [9.293, 9.846, 13.015], [4.294, 1.59, 13.015], [4.294, 7.094, 13.015], [9.729, 1.59, 13.015], [9.729, 7.094, 13.015], [2.717, 2.752, 13.304], [2.717, 8.256, 13.304], [8.152, 2.752, 13.304], [8.152, 8.256, 13.304], [0.0, 0.0, 13.304], [0.0, 5.504, 13.304], [5.435, 0.0, 13.304], [5.435, 5.504, 13.304], [1.565, 1.179, 13.638], [1.55, 6.667, 13.624], [7.021, 1.161, 13.628], [7.006, 6.683, 13.632], [1.163, 3.926, 13.63], [1.136, 9.426, 13.571], [6.575, 3.909, 13.551], [6.575, 9.43, 13.636], [2.731, 5.387, 15.232], [2.717, 10.798, 15.204], [8.06, 5.346, 15.299], [8.121, 10.857, 15.285], [10.876, 2.67, 15.241], [10.963, 8.123, 15.27], [5.547, 2.676, 15.295], [5.443, 8.124, 15.206], [5.032, 0.187, 15.277], [5.174, 5.47, 15.278], [10.471, 0.006, 15.238], [10.434, 5.472, 15.289], [3.177, 2.82, 15.276], [3.052, 8.351, 15.207], [8.463, 2.948, 15.291], [8.54, 8.372, 15.277], [1.17, 3.885, 17.049], [1.217, 9.428, 16.961], [6.592, 3.998, 17.243], [6.602, 9.478, 16.962], [1.677, 1.157, 16.889], [1.556, 6.647, 16.933], [7.037, 1.196, 17.074], [7.06, 6.705, 17.216], [0.129, 0.032, 17.091], [0.018, 5.497, 17.179], [5.414, 10.963, 17.154], [5.353, 5.525, 17.217], [2.779, 2.776, 17.168], [2.797, 8.204, 17.207], [8.235, 2.695, 17.224], [8.223, 8.224, 17.174], [4.431, 1.721, 17.656], [4.446, 7.228, 17.083], [9.867, 1.671, 17.273], [9.798, 7.14, 17.422], [3.778, 4.444, 17.425], [3.822, 9.901, 17.426], [9.272, 4.393, 17.695], [9.358, 9.914, 17.509], [2.252, 9.929, 19.763], [2.085, 4.563, 19.767], [5.809, 9.0, 19.645], [6.304, 3.839, 19.6], [7.392, 0.864, 19.808], [7.352, 6.593, 19.614], [0.781, 1.744, 19.978], [0.497, 7.442, 19.64], [0.076, 5.315, 19.213], [0.206, 10.875, 19.102], [5.189, 5.847, 19.277], [5.433, 0.08, 19.184], [2.692, 2.494, 19.199], [2.776, 7.823, 19.086], [8.232, 2.772, 19.215], [8.056, 8.616, 19.159], [3.841, 8.667, 21.393], [5.046, 2.795, 21.194], [8.128, 4.983, 20.924], [8.862, 10.096, 21.43], [2.932, 0.663, 21.252], [1.958, 6.559, 21.396], [9.812, 2.598, 21.27], [9.686, 7.192, 21.474], [3.954, 6.725, 20.492], [4.238, 1.458, 19.853], [9.537, 4.117, 19.917], [9.493, 9.866, 19.591], [7.25, 9.818, 22.626], [9.362, 11.92, 22.34], [8.518, 14.751, 22.55], [8.093, 17.61, 22.45], [12.327, 11.183, 22.654], [11.27, 14.256, 22.602], [11.046, 17.106, 22.348], [10.11, 8.856, 22.5], [15.125, 10.398, 22.388], [14.292, 13.338, 22.427], [13.731, 16.285, 22.722], [13.116, 8.2, 22.559], [17.124, 12.677, 22.63], [16.29, 15.51, 22.38], [16.107, 18.701, 22.632], [8.377, 8.328, 24.683], [10.525, 10.613, 24.701], [9.83, 13.442, 24.772], [9.32, 16.479, 24.658], [13.572, 9.857, 24.733], [12.781, 12.943, 24.733], [12.047, 15.814, 24.77], [11.379, 18.652, 24.724], [16.42, 9.291, 24.753], [15.529, 12.018, 24.697], [15.033, 14.919, 24.753], [14.312, 17.989, 24.782], [7.796, 11.434, 24.704], [6.91, 14.384, 24.713], [17.167, 17.093, 24.652], [7.197, 9.732, 27.023], [9.371, 11.934, 27.023], [8.646, 14.869, 27.023], [7.922, 17.805, 27.023], [12.27, 11.2, 27.023], [11.545, 14.135, 27.023], [10.82, 17.071, 27.023], [10.096, 8.998, 27.023], [15.168, 10.466, 27.023], [14.444, 13.402, 27.023], [13.719, 16.337, 27.023], [12.994, 8.265, 27.023], [17.342, 12.668, 27.023], [16.618, 15.603, 27.023], [15.893, 18.538, 27.023], [8.405, 8.509, 29.336], [10.579, 10.711, 29.336], [9.854, 13.646, 29.336], [9.13, 16.582, 29.336], [13.477, 9.977, 29.336], [12.753, 12.912, 29.336], [12.028, 15.848, 29.336], [11.304, 18.783, 29.336], [16.376, 9.243, 29.336], [15.651, 12.178, 29.336], [14.927, 15.114, 29.336], [14.202, 18.049, 29.336], [7.68, 11.445, 29.336], [6.956, 14.38, 29.336], [17.101, 17.315, 29.336]]}, "notes_on_the_results": {"warnings": ["This interface has reacted: the film has pulled 1 O out of place, breaking each one's shortest bond to the ceramic. So these works are not those of an intact interface.", "The ceramic's top, from which the height is taken, is at its highest O, and 0.72 Å above the bare face's. Of the atoms in its outer 1 Å, 8 of 8 O have risen by 0.17 to 0.80 Å, 3 of 3 Ta have risen by 0.20 to 0.84 Å and 8 of 8 Na have sunk by 0.41 to 0.87 Å.", "The face's reconstructions come from short searches, so the film or the bare face may prefer yet another.", "To fit the cell, the film's area is enlarged by over 5%. The metal's surface energy is that strained film's. The comparison with measurements used unstrained ones, so it doesn't test this one.", "The work to part, the contact angle and any cap on the work of adhesion are the strained film's too. A thick film or a drop would shed the strain, and its values would need a less strained cell.", "By PET-MAD's energies of known phases, these two would react, by 0.30 eV an atom. This is their contact before any new phase has grown."], "why_null": "Values of electron_barrier_with_HSE06_edges_eV and barrier_range_over_the_middle_atoms_eV that aren't known to be sound are left out."}, "run_times": ["search of a film's placings with PET-MAD (220 atoms): 262 s on 16 vCPUs (Intel Xeon).", "r²SCAN+rVV10 relaxation of a slab (220 atoms): 814 s on 60 vCPUs (Intel Xeon).", "r²SCAN+rVV10 relaxation of a slab, 5 runs (60 to 160 atoms): 90 to 4,989 s each on 16 vCPUs (Intel Xeon).", "r²SCAN+rVV10 single point of a bare slab (160 atoms): 152 s on 32 vCPUs (Intel Xeon).", "r²SCAN+rVV10 single point of a bare film in the DFT code, 2 runs (60 atoms): 186 to 271 s each on 16 vCPUs (Intel Xeon).", "r²SCAN+rVV10 single point of a joined cell, 2 runs (220 atoms): 200 to 214 s each on 32 vCPUs (AMD EPYC).", "r²SCAN+rVV10 single point of a crystal (20 atoms): 18 s on 16 vCPUs (Intel Xeon).", "HSE06 single point of a crystal (20 atoms): 80 s on 16 vCPUs (Intel Xeon).", "search of a film's placings with PET-MAD (220 atoms): 575 s on 16 vCPUs (Intel Xeon).", "r²SCAN+rVV10 relaxation of a joined cell (220 atoms): 2,995 s on 32 vCPUs (Intel Xeon).", "r²SCAN+rVV10 relaxation of a bare slab, 4 runs (160 atoms): 663 to 4,975 s each on 16 vCPUs (AMD EPYC, Intel Xeon).", "r²SCAN+rVV10 relaxation of a bare film in the DFT code, 2 runs (60 atoms): 946 to 2,284 s each on 16 vCPUs (Intel Xeon).", "r²SCAN+rVV10 single point of a bare slab (160 atoms): 481 s on 16 vCPUs (Intel Xeon).", "r²SCAN+rVV10 relaxation of a metal's crystal and slab, 4 runs (2 to 8 atoms): 16 to 30 s each on 16 vCPUs (AMD EPYC, Intel Xeon)."]}